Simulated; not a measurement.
{"formula": "DyAg(C2O4)(SO4)·H2O", "space_group": "C2/m", "property": "dielectric response", "method": {"name": "r²SCAN perturbation theory for the field, and r²SCAN+rVV10 finite displacements for the vibrations, at 0 K", "program": "our DFT code", "known_error": "In our tests against measurements, in r²SCAN, electronic permittivities under 5, in transition metals' compounds, were typically 10% off (4 crystals); in oxides with 4f in the core, three electronic ones were within 7%, but no tested crystal was molecular or hydrogen-bonded."}, "notes": ["Harmonic stretches of bonds to H lie several per cent above the real ones.", "The indices and the reflectance, at normal incidence, hold well below the gap and above the vibrations, and the polarisability is by Clausius and Mossotti's relation. A single permittivity is a mean over directions, and the single index and the reflectance follow from the mean electronic permittivity. The principal indices are listed lowest first, and the birefringence is their spread.", "Tensors have x along a and y in the plane of a and b, and a Born tensor is that of the atom at its site's listed position, with a row for each direction of the field. An element's sites are numbered in the structure's order.", "The listed frequencies are harmonic, at Γ and transverse, with each degenerate set given once, and a negative one is imaginary. Stability away from Γ wasn't calculated.", "The remaining notes are on the crystal's structure and ground state.", "Dy is calculated as trivalent, with its 4f electrons held in the core, so their moment and levels are left out. Its PAW file is pslibrary's, regenerated with an added f projector that was set by agreement with VASP.", "r²SCAN+rVV10 puts Cu's and Ag's filled d levels too high, so such a compound's gap is typically 0.8 to 1.5 eV too narrow, and can close."], "caution": "Some of these results are doubtful; see the notes after them.", "structure": {"cell": {"a": 13.518, "b": 6.853, "c": 8.991, "beta": 116.37}, "sites": [["Ag", "4i", 0.0822, 0, 0.1675], ["Dy", "4i", 0.2443, 0, 0.7626], ["H", "4i", 0.3036, 0, 0.4815], ["H", "4i", 0.4169, 0, 0.642], ["C", "4g", 0, 0.3899, 0], ["C", "4i", 0.018, 0, 0.4303], ["S", "4i", 0.3286, 0, 0.2034], ["O", "4i", 0.0564, 0, 0.7162], ["O", "4i", 0.1199, 0, 0.4726], ["O", "4i", 0.2564, 0, 0.0222], ["O", "4i", 0.3366, 0, 0.6014], ["O", "4i", 0.4447, 0, 0.2394], ["O", "8j", 0.0901, 0.3081, 0.0889], ["O", "8j", 0.1985, 0.3267, 0.7216]], "relaxed_in": "r²SCAN+rVV10", "starting_structure": "a calculated one from the Materials Project"}, "values": {"static_permittivity": null, "electronic_permittivity": 2.86, "ionic_permittivity": null, "refractive_index": 1.69, "principal_refractive_indices": [1.666, 1.668, 1.741], "birefringence": 0.075, "reflectance_below_the_gap": 0.066, "electronic_polarisability_Å3_per_formula_unit": 17.1, "static_permittivity_tensor": null, "electronic_permittivity_tensor": [[2.92, 0, 0.12], [0, 2.78, 0], [0.12, 0, 2.9]], "born_charges_e": [{"site": "Ag", "mean": 1.22, "tensor": [[1.24, 0, -0.2], [0, 1.35, 0], [-0.28, 0, 1.08]]}, {"site": "Dy", "mean": 4.07, "tensor": [[4.14, 0, 0.66], [0, 3.97, 0], [0.48, 0, 4.1]]}, {"site": "H1", "mean": 0.56, "tensor": [[0.42, 0, -0.1], [0, 0.42, 0], [-0.04, 0, 0.86]]}, {"site": "H2", "mean": 0.66, "tensor": [[1.05, 0, 0.5], [0, 0.37, 0], [0.39, 0, 0.56]]}, {"site": "C1", "mean": 1.58, "tensor": [[2.02, 0, 0.82], [0, 1.17, 0], [0.98, 0, 1.55]]}, {"site": "C2", "mean": 1.52, "tensor": [[1.99, 0, 0.86], [0, 0.42, 0], [0.92, 0, 2.16]]}, {"site": "S", "mean": 3.84, "tensor": [[4.09, 0, -0.38], [0, 3.87, 0], [-0.03, 0, 3.58]]}, {"site": "O1", "mean": -1.44, "tensor": [[-1.7, 0, -0.7], [0, -0.56, 0], [-0.38, 0, -2.05]]}, {"site": "O2", "mean": -1.45, "tensor": [[-1.93, 0, -0.4], [0, -0.53, 0], [-0.75, 0, -1.9]]}, {"site": "O3", "mean": -1.65, "tensor": [[-1.2, 0, 0.17], [0, -0.93, 0], [0.06, 0, -2.82]]}, {"site": "O4", "mean": -1.17, "tensor": [[-1.47, 0, 0.04], [0, -0.74, 0], [0.05, 0, -1.3]]}, {"site": "O5", "mean": -1.5, "tensor": [[-2.55, 0, -0.24], [0, -0.89, 0], [-0.26, 0, -1.06]]}, {"site": "O6", "mean": -1.38, "tensor": [[-1.6, 0.19, -0.76], [-0.02, -1.34, 0.17], [-0.77, 0.25, -1.19]]}, {"site": "O7", "mean": -1.75, "tensor": [[-1.44, 0.57, 0.24], [0.61, -2.62, -0.31], [0.2, -0.42, -1.19]]}], "infrared_active_frequencies_cm-1": [-235, 52, 58, 76, 89, 102, 137, 140, 148, 150, 167, 176, 197, 202, 216, 235, 248, 274, 285, 308, 385, 393, 425, 450, 469, 490, 510, 586, 604, 618, 626, 653, 804, 807, 1023, 1066, 1112, 1189, 1361, 1362, 1630, 1643, 1675, 3450, 3740], "permittivity_that_each_adds": null, "other_optical_frequencies_cm-1": [-190, 52, 66, 73, 81, 107, 107, 112, 131, 133, 138, 160, 168, 182, 201, 211, 224, 247, 282, 283, 307, 397, 433, 457, 519, 576, 588, 591, 609, 618, 632, 640, 653, 816, 849, 933, 954, 1026, 1069, 1099, 1194, 1479, 1494, 1634, 1635, 1651, 3451, 3735], "highest_polar_longitudinal_frequency_cm-1": 3751}, "ground_state": {"method": "r²SCAN+rVV10", "program": "our DFT code", "energy_above_hull_meV_per_atom": 53, "magnetic_order_without_4f_moments": "none"}, "notes_on_the_results": {"notes": ["The static permittivity is too unsure to count as a result. A vibration at Γ is imaginary, at 235i cm⁻¹, so in r²SCAN+rVV10 the crystal would distort, unless zero-point motion or heat holds it. The ions' response holds only at a minimum. Moving the atoms along the vibration at 235i cm⁻¹ would lower the space group to C2. From the electrons and the real vibrations alone, the static permittivity would be 6.19 along b, and from 5.67 to 7.18 in the plane of a and c, with a mean of 6.35. That leaves out a polar vibration that came out imaginary or at zero, so a real crystal's value may be far higher for a field along that vibration's dipole.", "The lowest optical vibration's kinetic energy is 76% H and 22% O, and the highest one's 94% H.", "By site, the lowest vibration's kinetic energy is 76% H1 and 18% O7.", "The structure's symmetry forbids piezoelectricity."]}, "run_times": {"this_property": ["Our DFT code, r²SCAN+rVV10 finite-difference Γ-point phonons with their ground state (32 atoms, 30 k-points): 67 min on 16 vCPUs (Intel Xeon).", "Our DFT code, r²SCAN DFPT permittivity and Born charges with their ground state (32 atoms, 30 k-points): 4.6 min on 16 vCPUs (Intel Xeon).", "Together these used 19 vCPU-hours."]}}